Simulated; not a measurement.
{"material": "amorphous CaSnO₃ on 4H-SiC", "family": "amorphous insulators on GaN and silicon carbide", "design": {"channel": "4H-SiC", "host": "Sn", "guest": "Ca", "share": 0.5, "nitrogen": 0}, "what": "one periodic stack of amorphous CaSnO₃ and 4H-SiC(0001), with two interfaces", "formula": "Ca21Sn21C120H24O75Si120", "method": "Quenched from the melt with the learned potential PET-MAD, and partly relaxed in r²SCAN with the channel's inner planes held. The barriers use this stack's line-up, HSE06 edges for the channel, and dielectric-dependent PBE0 edges for the vibrating glass. The channel is two mirrored halves, whose backs are capped with hydrogen and face each other across a gap.", "check_against_measurements": {"summary": "Barriers for holes were compared with 18 photoemission values from three groups, mostly of simple oxides on GaN. A change of insulator within one group's values was 0.63 eV off, against 1.03 eV for predicting no change, but among the metal oxides alone it was hardly better than predicting no change. Barriers for electrons failed the same check (1.6 eV off, no better than no change), and oxynitrides, the interface's own dipole and the other properties are unchecked.", "properties": {"barrier for holes": {"bar": "missed, with an error in a change of 0.63 eV, where 0.5 was allowed and predicting no change gives 1.03", "least_change_taken_as_resolved": "0.65 eV"}}, "failed": {"barrier for electrons": "an error in a change of 1.63 eV, against a bar of 0.50 and 1.60 for predicting no change"}}, "known_limit": "Against 12 measured cases on GaN and SiC, ten of this method's conduction edges were within about 0.8 eV, as often high as low. MgO's was about 3 eV too low, and that of an oxide of Al and Ti 1.5 eV too high. So a change in the barrier for electrons between insulators was no better than predicting none.", "caveats": ["By our own rule, a cell is partly crystallised if its cations' strongest Bragg peak is over half a perfect crystal's. Glassy ones have 0.15 to 0.4 of it, and some lie between.", "The hybrid's gaps of these glasses can miss those of real films by about 2 eV either way. Silica's is 9.9 eV against a measured 8.9 (Afanas'ev and Stesmans, 2000), and MgO's barriers on GaN are 2.3 eV for holes and 0.1 for electrons, against a measured 1.2 and 2.8 (Supardan and colleagues, 2019)."], "quench_ps": 13.8, "partly_crystallised": false, "strongest_bragg_peak_of_the_cations": 0.245, "barriers_ev": {"electrons": null, "holes": null}, "r2scan_gap_at_one_k_point_ev": 0.012, "largest_force_left_ev_angstrom": 0.125, "structure_from_learned_potential": {"lattice_angstrom": [[9.228, 5.328, 0.0], [-9.228, 5.328, 0.0], [0.0, 0.0, 46.193]], "sites_fractional": [["Si", 0.0025, 0.5067, 0.5939], ["Si", 0.1691, 0.8408, 0.5932], ["Si", 0.0011, 0.0036, 0.5947], ["Si", 0.1667, 0.3365, 0.5944], ["Si", 0.3329, 0.6695, 0.5922], ["Si", 0.3301, 0.1693, 0.5935], ["Si", 0.4984, 0.5036, 0.5947], ["Si", 0.6662, 0.8382, 0.5942], ["Si", 0.5025, 0.0083, 0.5935], ["Si", 0.6735, 0.3401, 0.5924], ["Si", 0.8339, 0.6697, 0.5943], ["Si", 0.8328, 0.1706, 0.5957], ["C", 0.1676, 0.6719, 0.5794], ["C", 0.3358, 0.0057, 0.5791], ["C", 0.1652, 0.1686, 0.5794], ["C", 0.3339, 0.5029, 0.5792], ["C", 0.5013, 0.8389, 0.5797], ["C", 0.5013, 0.3369, 0.5807], ["C", 0.6671, 0.6709, 0.5805], ["C", 0.8338, 0.0037, 0.5809], ["C", 0.6695, 0.1714, 0.5792], ["C", 0.8367, 0.5066, 0.579], ["C", 0.9994, 0.8363, 0.5799], ["C", 0.9984, 0.3367, 0.5806], ["Si", 0.1665, 0.6673, 0.5389], ["Si", 0.3338, 0.001, 0.5389], ["Si", 0.166, 0.1666, 0.5392], ["Si", 0.3334, 0.5001, 0.539], ["Si", 0.5004, 0.8344, 0.539], ["Si", 0.4998, 0.3339, 0.5394], ["Si", 0.6667, 0.6675, 0.5395], ["Si", 0.8336, 0.0008, 0.5397], ["Si", 0.6675, 0.1674, 0.539], ["Si", 0.8342, 0.5013, 0.5388], ["Si", 0.9996, 0.8338, 0.5393], ["Si", 0.9992, 0.3335, 0.5397], ["C", 0.1667, 0.5, 0.5252], ["C", 0.3333, 0.8333, 0.5252], ["C", 0.1667, 1.0, 0.5252], ["C", 0.3333, 0.3333, 0.5252], ["C", 0.5, 0.6667, 0.5252], ["C", 0.5, 0.1667, 0.5252], ["C", 0.6667, 0.5, 0.5252], ["C", 0.8333, 0.8333, 0.5252], ["C", 0.6667, 1.0, 0.5252], ["C", 0.8333, 0.3333, 0.5252], ["C", 0.0, 0.6667, 0.5252], ["C", 0.0, 0.1667, 0.5252], ["Si", 0.1667, 0.5, 0.4842], ["Si", 0.3333, 0.8333, 0.4842], ["Si", 0.1667, 1.0, 0.4842], ["Si", 0.3333, 0.3333, 0.4842], ["Si", 0.5, 0.6667, 0.4842], ["Si", 0.5, 0.1667, 0.4842], ["Si", 0.6667, 0.5, 0.4842], ["Si", 0.8333, 0.8333, 0.4842], ["Si", 0.6667, 1.0, 0.4842], ["Si", 0.8333, 0.3333, 0.4842], ["Si", 0.0, 0.6667, 0.4842], ["Si", 0.0, 0.1667, 0.4842], ["C", 0.1667, 0.6667, 0.4706], ["C", 0.3333, 0.0, 0.4706], ["C", 0.1667, 0.1667, 0.4706], ["C", 0.3333, 0.5, 0.4706], ["C", 0.5, 0.8333, 0.4706], ["C", 0.5, 0.3333, 0.4706], ["C", 0.6667, 0.6667, 0.4706], ["C", 0.8333, 0.0, 0.4706], ["C", 0.6667, 0.1667, 0.4706], ["C", 0.8333, 0.5, 0.4706], ["C", 0.0, 0.8333, 0.4706], ["C", 0.0, 0.3333, 0.4706], ["Si", 0.1667, 0.6667, 0.4297], ["Si", 0.3333, 0.0, 0.4297], ["Si", 0.1667, 0.1667, 0.4297], ["Si", 0.3333, 0.5, 0.4297], ["Si", 0.5, 0.8333, 0.4297], ["Si", 0.5, 0.3333, 0.4297], ["Si", 0.6667, 0.6667, 0.4297], ["Si", 0.8333, 0.0, 0.4297], ["Si", 0.6667, 0.1667, 0.4297], ["Si", 0.8333, 0.5, 0.4297], ["Si", 0.0, 0.8333, 0.4297], ["Si", 0.0, 0.3333, 0.4297], ["C", 1.0, 0.5, 0.4162], ["C", 0.1667, 0.8333, 0.4162], ["C", 0.0, 0.0, 0.4162], ["C", 0.1667, 0.3333, 0.4162], ["C", 0.3333, 0.6667, 0.4162], ["C", 0.3333, 0.1667, 0.4162], ["C", 0.5, 0.5, 0.4162], ["C", 0.6667, 0.8333, 0.4162], ["C", 0.5, 1.0, 0.4162], ["C", 0.6667, 0.3333, 0.4162], ["C", 0.8333, 0.6667, 0.4162], ["C", 0.8333, 0.1667, 0.4162], ["Si", 1.0, 0.5, 0.3752], ["Si", 0.1667, 0.8333, 0.3752], ["Si", 0.0, 0.0, 0.3752], ["Si", 0.1667, 0.3333, 0.3752], ["Si", 0.3333, 0.6667, 0.3752], ["Si", 0.3333, 0.1667, 0.3752], ["Si", 0.5, 0.5, 0.3752], ["Si", 0.6667, 0.8333, 0.3752], ["Si", 0.5, 1.0, 0.3752], ["Si", 0.6667, 0.3333, 0.3752], ["Si", 0.8333, 0.6667, 0.3752], ["Si", 0.8333, 0.1667, 0.3752], ["C", 0.1667, 0.6667, 0.3616], ["C", 0.3333, 0.0, 0.3616], ["C", 0.1667, 0.1667, 0.3616], ["C", 0.3333, 0.5, 0.3616], ["C", 0.5, 0.8333, 0.3616], ["C", 0.5, 0.3333, 0.3616], ["C", 0.6667, 0.6667, 0.3616], ["C", 0.8333, 0.0, 0.3616], ["C", 0.6667, 0.1667, 0.3616], ["C", 0.8333, 0.5, 0.3616], ["C", 0.0, 0.8333, 0.3616], ["C", 0.0, 0.3333, 0.3616], ["H", 0.1667, 0.6667, 0.3384], ["H", 0.3333, 0.0, 0.3384], ["H", 0.1667, 0.1667, 0.3384], ["H", 0.3333, 0.5, 0.3384], ["H", 0.5, 0.8333, 0.3384], ["H", 0.5, 0.3333, 0.3384], ["H", 0.6667, 0.6667, 0.3384], ["H", 0.8333, 0.0, 0.3384], ["H", 0.6667, 0.1667, 0.3384], ["H", 0.8333, 0.5, 0.3384], ["H", 0.0, 0.8333, 0.3384], ["H", 0.0, 0.3333, 0.3384], ["Si", 0.0034, 0.5005, 0.0005], ["Si", 0.1666, 0.8332, 0.9984], ["Si", 0.0011, 0.9998, 0.999], ["Si", 0.1646, 0.3317, 0.9995], ["Si", 0.3316, 0.667, 0.9986], ["Si", 0.3355, 0.1687, 0.9997], ["Si", 0.5, 0.5044, 0.9987], ["Si", 0.6688, 0.8341, 0.0001], ["Si", 0.5004, 0.0017, 0.9988], ["Si", 0.6705, 0.3352, 0.9994], ["Si", 0.8322, 0.6653, 0.0019], ["Si", 0.835, 0.1696, 0.9994], ["C", 0.1669, 0.6683, 0.0137], ["C", 0.3331, 1.0, 0.0134], ["C", 0.1661, 0.1659, 0.0134], ["C", 0.3313, 0.4994, 0.0133], ["C", 0.501, 0.8341, 0.013], ["C", 0.5031, 0.337, 0.013], ["C", 0.6668, 0.6677, 0.0144], ["C", 0.8353, 0.0024, 0.0132], ["C", 0.6679, 0.1676, 0.0134], ["C", 0.8359, 0.5007, 0.0141], ["C", 0.0002, 0.8339, 0.0135], ["C", 0.0001, 0.3333, 0.0141], ["Si", 0.1669, 0.6672, 0.0541], ["Si", 0.3332, 0.9997, 0.0539], ["Si", 0.1664, 0.1664, 0.054], ["Si", 0.3329, 0.4998, 0.0538], ["Si", 0.5, 0.8334, 0.0538], ["Si", 0.5006, 0.3341, 0.0538], ["Si", 0.6661, 0.6666, 0.0546], ["Si", 0.8338, 0.0006, 0.054], ["Si", 0.6667, 0.1666, 0.054], ["Si", 0.8337, 0.4999, 0.0546], ["Si", 0.0006, 0.8339, 0.0542], ["Si", 0.0001, 0.3333, 0.0544], ["C", 0.1667, 0.5, 0.068], ["C", 0.3333, 0.8333, 0.068], ["C", 0.1667, 1.0, 0.068], ["C", 0.3333, 0.3333, 0.068], ["C", 0.5, 0.6667, 0.068], ["C", 0.5, 0.1667, 0.068], ["C", 0.6667, 0.5, 0.068], ["C", 0.8333, 0.8333, 0.068], ["C", 0.6667, 1.0, 0.068], ["C", 0.8333, 0.3333, 0.068], ["C", 0.0, 0.6667, 0.068], ["C", 0.0, 0.1667, 0.068], ["Si", 0.1667, 0.5, 0.109], ["Si", 0.3333, 0.8333, 0.109], ["Si", 0.1667, 1.0, 0.109], ["Si", 0.3333, 0.3333, 0.109], ["Si", 0.5, 0.6667, 0.109], ["Si", 0.5, 0.1667, 0.109], ["Si", 0.6667, 0.5, 0.109], ["Si", 0.8333, 0.8333, 0.109], ["Si", 0.6667, 1.0, 0.109], ["Si", 0.8333, 0.3333, 0.109], ["Si", 0.0, 0.6667, 0.109], ["Si", 0.0, 0.1667, 0.109], ["C", 0.1667, 0.6667, 0.1227], ["C", 0.3333, 0.0, 0.1227], ["C", 0.1667, 0.1667, 0.1227], ["C", 0.3333, 0.5, 0.1227], ["C", 0.5, 0.8333, 0.1227], ["C", 0.5, 0.3333, 0.1227], ["C", 0.6667, 0.6667, 0.1227], ["C", 0.8333, 0.0, 0.1227], ["C", 0.6667, 0.1667, 0.1227], ["C", 0.8333, 0.5, 0.1227], ["C", 0.0, 0.8333, 0.1227], ["C", 0.0, 0.3333, 0.1227], ["Si", 0.1667, 0.6667, 0.1635], ["Si", 0.3333, 0.0, 0.1635], ["Si", 0.1667, 0.1667, 0.1635], ["Si", 0.3333, 0.5, 0.1635], ["Si", 0.5, 0.8333, 0.1635], ["Si", 0.5, 0.3333, 0.1635], ["Si", 0.6667, 0.6667, 0.1635], ["Si", 0.8333, 0.0, 0.1635], ["Si", 0.6667, 0.1667, 0.1635], ["Si", 0.8333, 0.5, 0.1635], ["Si", 0.0, 0.8333, 0.1635], ["Si", 0.0, 0.3333, 0.1635], ["C", 1.0, 0.5, 0.177], ["C", 0.1667, 0.8333, 0.177], ["C", 0.0, 0.0, 0.177], ["C", 0.1667, 0.3333, 0.177], ["C", 0.3333, 0.6667, 0.177], ["C", 0.3333, 0.1667, 0.177], ["C", 0.5, 0.5, 0.177], ["C", 0.6667, 0.8333, 0.177], ["C", 0.5, 1.0, 0.177], ["C", 0.6667, 0.3333, 0.177], ["C", 0.8333, 0.6667, 0.177], ["C", 0.8333, 0.1667, 0.177], ["Si", 1.0, 0.5, 0.218], ["Si", 0.1667, 0.8333, 0.218], ["Si", 0.0, 0.0, 0.218], ["Si", 0.1667, 0.3333, 0.218], ["Si", 0.3333, 0.6667, 0.218], ["Si", 0.3333, 0.1667, 0.218], ["Si", 0.5, 0.5, 0.218], ["Si", 0.6667, 0.8333, 0.218], ["Si", 0.5, 1.0, 0.218], ["Si", 0.6667, 0.3333, 0.218], ["Si", 0.8333, 0.6667, 0.218], ["Si", 0.8333, 0.1667, 0.218], ["C", 0.1667, 0.6667, 0.2317], ["C", 0.3333, 0.0, 0.2317], ["C", 0.1667, 0.1667, 0.2317], ["C", 0.3333, 0.5, 0.2317], ["C", 0.5, 0.8333, 0.2317], ["C", 0.5, 0.3333, 0.2317], ["C", 0.6667, 0.6667, 0.2317], ["C", 0.8333, 0.0, 0.2317], ["C", 0.6667, 0.1667, 0.2317], ["C", 0.8333, 0.5, 0.2317], ["C", 0.0, 0.8333, 0.2317], ["C", 0.0, 0.3333, 0.2317], ["H", 0.1667, 0.6667, 0.2548], ["H", 0.3333, 0.0, 0.2548], ["H", 0.1667, 0.1667, 0.2548], ["H", 0.3333, 0.5, 0.2548], ["H", 0.5, 0.8333, 0.2548], ["H", 0.5, 0.3333, 0.2548], ["H", 0.6667, 0.6667, 0.2548], ["H", 0.8333, 0.0, 0.2548], ["H", 0.6667, 0.1667, 0.2548], ["H", 0.8333, 0.5, 0.2548], ["H", 0.0, 0.8333, 0.2548], ["H", 0.0, 0.3333, 0.2548], ["Sn", 0.2767, 0.4906, 0.8747], ["O", 0.5675, 0.0865, 0.799], ["O", 0.9228, 0.4518, 0.9129], ["O", 0.4979, 0.5109, 0.6297], ["Ca", 0.3433, 0.0639, 0.7924], ["Sn", 0.7807, 0.0094, 0.7273], ["O", 0.3617, 0.5074, 0.8322], ["O", 0.6913, 0.3416, 0.9646], ["Sn", 0.0699, 0.3531, 0.7629], ["O", 0.3215, 0.1651, 0.6286], ["O", 0.6807, 0.8348, 0.9647], ["O", 0.478, 0.8386, 0.6744], ["O", 0.8107, 0.0287, 0.6841], ["O", 0.2591, 0.3891, 0.7432], ["Ca", 0.3301, 0.0114, 0.9361], ["O", 0.6636, 0.5371, 0.848], ["O", 0.3779, 0.3208, 0.7948], ["O", 0.9673, 0.5119, 0.6873], ["O", 0.9997, 0.9961, 0.6301], ["Ca", 0.539, 0.3216, 0.8741], ["O", 0.0067, 0.4941, 0.965], ["O", 0.1628, 0.8308, 0.9634], ["O", 0.9263, 0.8063, 0.7909], ["O", 0.8778, 0.6964, 0.9134], ["O", 0.0741, 0.173, 0.7802], ["O", 0.6214, 0.1389, 0.6905], ["O", 0.8834, 0.8889, 0.7266], ["Ca", 0.397, 0.6799, 0.7202], ["O", 0.1774, 0.8579, 0.6277], ["Ca", 0.1601, 0.6671, 0.9313], ["Sn", 0.5733, 0.6673, 0.8416], ["O", 0.3235, 0.1772, 0.8984], ["O", 0.3567, 0.6431, 0.7727], ["O", 0.3251, 0.6695, 0.9641], ["Sn", 0.193, 0.046, 0.8692], ["O", 0.3342, 0.0166, 0.6767], ["O", 0.1664, 0.336, 0.6283], ["Ca", 0.9044, 0.723, 0.8642], ["O", 0.4845, 0.6136, 0.8838], ["O", 0.2056, 0.4587, 0.9158], ["O", 0.6765, 0.4301, 0.6837], ["O", 0.5944, 0.4146, 0.9153], ["O", 0.8245, 0.6599, 0.9662], ["Sn", 0.8418, 0.5109, 0.6545], ["Ca", 0.0349, 0.7124, 0.7159], ["Ca", 0.2223, 0.7412, 0.6626], ["O", 0.9934, 0.9738, 0.8841], ["O", 0.1426, 0.2911, 0.8601], ["Ca", 0.9055, 0.9898, 0.8084], ["O", 0.2659, 0.7861, 0.715], ["O", 0.5731, 0.5909, 0.7418], ["O", 0.4738, 0.8141, 0.8358], ["O", 0.3633, 0.0913, 0.7414], ["O", 0.5647, 0.935, 0.7336], ["O", 0.7522, 0.9274, 0.7698], ["Ca", 0.5274, 0.8742, 0.7821], ["O", 0.998, 0.9915, 0.9633], ["Sn", 0.1985, 0.2856, 0.8175], ["Sn", 0.4268, 0.9924, 0.7123], ["Sn", 0.0026, 0.3319, 0.9371], ["O", 0.6571, 0.8399, 0.6303], ["Sn", 0.8511, 0.8331, 0.9394], ["O", 0.7691, 0.839, 0.8486], ["O", 0.8278, 0.6623, 0.63], ["Sn", 0.1643, 0.0121, 0.6566], ["O", 0.17, 0.0846, 0.8278], ["O", 0.4177, 0.0514, 0.8527], ["O", 0.6145, 0.6797, 0.6842], ["O", 0.8979, 0.1923, 0.9037], ["O", 0.3347, 0.1734, 0.9651], ["Sn", 0.3614, 0.8491, 0.8702], ["Ca", 0.7956, 0.3662, 0.7198], ["O", 0.8529, 0.6134, 0.7499], ["Sn", 0.7143, 0.4384, 0.8135], ["Ca", 0.4929, 0.4605, 0.6997], ["Ca", 0.9434, 0.3641, 0.8625], ["O", 0.0971, 0.3981, 0.8064], ["O", 0.6095, 0.6612, 0.7973], ["Ca", 0.1688, 0.1255, 0.7327], ["O", 0.7155, 0.307, 0.8485], ["O", 0.9091, 0.2257, 0.7341], ["Ca", 0.5128, 0.2206, 0.6571], ["O", 0.0315, 0.8201, 0.6767], ["O", 0.2091, 0.8111, 0.7907], ["Sn", 0.6537, 0.0168, 0.6578], ["O", 0.4989, 0.5205, 0.9641], ["O", 0.005, 0.5232, 0.6292], ["O", 0.8403, 0.1257, 0.84], ["O", 0.7326, 0.8783, 0.9125], ["Sn", 0.6276, 0.0931, 0.8391], ["O", 0.6941, 0.3513, 0.6274], ["O", 0.1659, 0.1571, 0.6855], ["Sn", 0.7804, 0.4962, 0.9342], ["Ca", 0.3543, 0.3392, 0.9351], ["Sn", 0.4713, 0.6564, 0.6543], ["Ca", 0.2392, 0.6382, 0.8141], ["Sn", 0.7687, 0.7441, 0.7598], ["O", 0.8428, 0.1774, 0.9637], ["Ca", 0.8313, 0.8319, 0.667], ["O", 0.5143, 0.0282, 0.6286], ["O", 0.5041, 0.0105, 0.9641], ["O", 0.2019, 0.6229, 0.8647], ["Sn", 0.4302, 0.5065, 0.7743], ["Sn", 0.8256, 0.0094, 0.8774], ["O", 0.165, 0.8488, 0.8753], ["Ca", 0.4905, 0.691, 0.9325], ["O", 0.6263, 0.0125, 0.8788], ["O", 0.9404, 0.5744, 0.8231], ["O", 0.1504, 0.3186, 0.9641], ["O", 0.3847, 0.8403, 0.9124], ["Ca", 0.0902, 0.3148, 0.6706], ["O", 0.0176, 0.5085, 0.7575], ["O", 0.3314, 0.6731, 0.6272], ["Ca", 0.6641, 0.0414, 0.9305], ["O", 0.3143, 0.5217, 0.6823], ["O", 0.8209, 0.1617, 0.6311], ["Sn", 0.003, 0.6677, 0.7834]]}, "structure_after_r2scan": {"lattice_angstrom": [[9.228, 5.328, 0.0], [-9.228, 5.328, 0.0], [0.0, 0.0, 46.193]], "sites_fractional": [["Si", 0.0026, 0.5055, 0.5939], ["Si", 0.1696, 0.8392, 0.5931], ["Si", 0.001, 0.0018, 0.5947], ["Si", 0.1677, 0.336, 0.5943], ["Si", 0.3326, 0.6683, 0.5924], ["Si", 0.3311, 0.1685, 0.5937], ["Si", 0.4987, 0.5026, 0.5947], ["Si", 0.6657, 0.8363, 0.5941], ["Si", 0.5025, 0.0063, 0.5934], ["Si", 0.6728, 0.3381, 0.5924], ["Si", 0.8334, 0.6676, 0.5941], ["Si", 0.8325, 0.1684, 0.5959], ["C", 0.1669, 0.6696, 0.5794], ["C", 0.3351, 0.0038, 0.5791], ["C", 0.1646, 0.1664, 0.5795], ["C", 0.3329, 0.501, 0.5792], ["C", 0.5001, 0.8364, 0.5798], ["C", 0.5006, 0.3353, 0.5807], ["C", 0.6663, 0.6689, 0.5805], ["C", 0.8331, 0.0016, 0.581], ["C", 0.6686, 0.1692, 0.5793], ["C", 0.8356, 0.5039, 0.579], ["C", 0.9987, 0.8339, 0.5799], ["C", 0.997, 0.3344, 0.5807], ["Si", 0.1668, 0.6673, 0.5389], ["Si", 0.3343, 0.0012, 0.5388], ["Si", 0.1665, 0.1668, 0.5391], ["Si", 0.3337, 0.5003, 0.539], ["Si", 0.5005, 0.8344, 0.539], ["Si", 0.5001, 0.3339, 0.5394], ["Si", 0.6669, 0.6675, 0.5394], ["Si", 0.8338, 0.0008, 0.5396], ["Si", 0.6678, 0.1674, 0.5389], ["Si", 0.8345, 0.5013, 0.5387], ["Si", 0.9998, 0.8337, 0.5392], ["Si", 0.9995, 0.3334, 0.5396], ["C", 0.1667, 0.5, 0.5252], ["C", 0.3333, 0.8333, 0.5252], ["C", 0.1667, 1.0, 0.5252], ["C", 0.3333, 0.3333, 0.5252], ["C", 0.5, 0.6667, 0.5252], ["C", 0.5, 0.1667, 0.5252], ["C", 0.6667, 0.5, 0.5252], ["C", 0.8333, 0.8333, 0.5252], ["C", 0.6667, 1.0, 0.5252], ["C", 0.8333, 0.3333, 0.5252], ["C", 0.0, 0.6667, 0.5252], ["C", 0.0, 0.1667, 0.5252], ["Si", 0.1667, 0.5, 0.4842], ["Si", 0.3333, 0.8333, 0.4842], ["Si", 0.1667, 1.0, 0.4842], ["Si", 0.3333, 0.3333, 0.4842], ["Si", 0.5, 0.6667, 0.4842], ["Si", 0.5, 0.1667, 0.4842], ["Si", 0.6667, 0.5, 0.4842], ["Si", 0.8333, 0.8333, 0.4842], ["Si", 0.6667, 1.0, 0.4842], ["Si", 0.8333, 0.3333, 0.4842], ["Si", 0.0, 0.6667, 0.4842], ["Si", 0.0, 0.1667, 0.4842], ["C", 0.1667, 0.6667, 0.4706], ["C", 0.3333, 0.0, 0.4706], ["C", 0.1667, 0.1667, 0.4706], ["C", 0.3333, 0.5, 0.4706], ["C", 0.5, 0.8333, 0.4706], ["C", 0.5, 0.3333, 0.4706], ["C", 0.6667, 0.6667, 0.4706], ["C", 0.8333, 0.0, 0.4706], ["C", 0.6667, 0.1667, 0.4706], ["C", 0.8333, 0.5, 0.4706], ["C", 0.0, 0.8333, 0.4706], ["C", 0.0, 0.3333, 0.4706], ["Si", 0.1667, 0.6667, 0.4297], ["Si", 0.3333, 0.0, 0.4297], ["Si", 0.1667, 0.1667, 0.4297], ["Si", 0.3333, 0.5, 0.4297], ["Si", 0.5, 0.8333, 0.4297], ["Si", 0.5, 0.3333, 0.4297], ["Si", 0.6667, 0.6667, 0.4297], ["Si", 0.8333, 0.0, 0.4297], ["Si", 0.6667, 0.1667, 0.4297], ["Si", 0.8333, 0.5, 0.4297], ["Si", 0.0, 0.8333, 0.4297], ["Si", 0.0, 0.3333, 0.4297], ["C", 1.0, 0.5, 0.4162], ["C", 0.1667, 0.8333, 0.4162], ["C", 0.0, 0.0, 0.4162], ["C", 0.1667, 0.3333, 0.4162], ["C", 0.3333, 0.6667, 0.4162], ["C", 0.3333, 0.1667, 0.4162], ["C", 0.5, 0.5, 0.4162], ["C", 0.6667, 0.8333, 0.4162], ["C", 0.5, 1.0, 0.4162], ["C", 0.6667, 0.3333, 0.4162], ["C", 0.8333, 0.6667, 0.4162], ["C", 0.8333, 0.1667, 0.4162], ["Si", 1.0, 0.5, 0.3752], ["Si", 0.1667, 0.8333, 0.3752], ["Si", 0.0, 0.0, 0.3752], ["Si", 0.1667, 0.3333, 0.3752], ["Si", 0.3333, 0.6667, 0.3752], ["Si", 0.3333, 0.1667, 0.3752], ["Si", 0.5, 0.5, 0.3752], ["Si", 0.6667, 0.8333, 0.3752], ["Si", 0.5, 1.0, 0.3752], ["Si", 0.6667, 0.3333, 0.3752], ["Si", 0.8333, 0.6667, 0.3752], ["Si", 0.8333, 0.1667, 0.3752], ["C", 0.1667, 0.6667, 0.3616], ["C", 0.3333, 0.0, 0.3616], ["C", 0.1667, 0.1667, 0.3616], ["C", 0.3333, 0.5, 0.3616], ["C", 0.5, 0.8333, 0.3616], ["C", 0.5, 0.3333, 0.3616], ["C", 0.6667, 0.6667, 0.3616], ["C", 0.8333, 0.0, 0.3616], ["C", 0.6667, 0.1667, 0.3616], ["C", 0.8333, 0.5, 0.3616], ["C", 0.0, 0.8333, 0.3616], ["C", 0.0, 0.3333, 0.3616], ["H", 0.1667, 0.6667, 0.3384], ["H", 0.3333, 0.0, 0.3384], ["H", 0.1667, 0.1667, 0.3384], ["H", 0.3333, 0.5, 0.3384], ["H", 0.5, 0.8333, 0.3384], ["H", 0.5, 0.3333, 0.3384], ["H", 0.6667, 0.6667, 0.3384], ["H", 0.8333, 0.0, 0.3384], ["H", 0.6667, 0.1667, 0.3384], ["H", 0.8333, 0.5, 0.3384], ["H", 0.0, 0.8333, 0.3384], ["H", 0.0, 0.3333, 0.3384], ["Si", 0.0004, 0.4971, 0.0001], ["Si", 0.1661, 0.8301, 0.9983], ["Si", 0.9999, 0.9961, 0.9988], ["Si", 0.1642, 0.3286, 0.9996], ["Si", 0.3309, 0.6637, 0.9985], ["Si", 0.3346, 0.1649, 0.9996], ["Si", 0.4989, 0.5005, 0.9987], ["Si", 0.6679, 0.831, 0.9998], ["Si", 0.5016, 0.9986, 0.9988], ["Si", 0.6686, 0.331, 0.9998], ["Si", 0.8297, 0.6605, 0.0024], ["Si", 0.8348, 0.1668, 0.9995], ["C", 0.1649, 0.664, 0.0134], ["C", 0.3327, 0.9963, 0.0131], ["C", 0.1652, 0.1622, 0.0132], ["C", 0.33, 0.4958, 0.0133], ["C", 0.4994, 0.8299, 0.0129], ["C", 0.5008, 0.3328, 0.0131], ["C", 0.6646, 0.6643, 0.0143], ["C", 0.834, 0.9989, 0.013], ["C", 0.6668, 0.1637, 0.0136], ["C", 0.8337, 0.4965, 0.0143], ["C", 0.9985, 0.8298, 0.0133], ["C", 0.9995, 0.331, 0.0138], ["Si", 0.1669, 0.6668, 0.054], ["Si", 0.3336, 0.9995, 0.0538], ["Si", 0.1665, 0.166, 0.054], ["Si", 0.3331, 0.4997, 0.0539], ["Si", 0.5001, 0.833, 0.0538], ["Si", 0.5005, 0.3338, 0.0539], ["Si", 0.6659, 0.6664, 0.0546], ["Si", 0.8338, 0.0003, 0.054], ["Si", 0.6669, 0.1663, 0.0542], ["Si", 0.8338, 0.4995, 0.0547], ["Si", 0.0006, 0.8335, 0.0542], ["Si", 0.0003, 0.3333, 0.0543], ["C", 0.1667, 0.5, 0.068], ["C", 0.3333, 0.8333, 0.068], ["C", 0.1667, 1.0, 0.068], ["C", 0.3333, 0.3333, 0.068], ["C", 0.5, 0.6667, 0.068], ["C", 0.5, 0.1667, 0.068], ["C", 0.6667, 0.5, 0.068], ["C", 0.8333, 0.8333, 0.068], ["C", 0.6667, 1.0, 0.068], ["C", 0.8333, 0.3333, 0.068], ["C", 0.0, 0.6667, 0.068], ["C", 0.0, 0.1667, 0.068], ["Si", 0.1667, 0.5, 0.109], ["Si", 0.3333, 0.8333, 0.109], ["Si", 0.1667, 1.0, 0.109], ["Si", 0.3333, 0.3333, 0.109], ["Si", 0.5, 0.6667, 0.109], ["Si", 0.5, 0.1667, 0.109], ["Si", 0.6667, 0.5, 0.109], ["Si", 0.8333, 0.8333, 0.109], ["Si", 0.6667, 1.0, 0.109], ["Si", 0.8333, 0.3333, 0.109], ["Si", 0.0, 0.6667, 0.109], ["Si", 0.0, 0.1667, 0.109], ["C", 0.1667, 0.6667, 0.1227], ["C", 0.3333, 0.0, 0.1227], ["C", 0.1667, 0.1667, 0.1227], ["C", 0.3333, 0.5, 0.1227], ["C", 0.5, 0.8333, 0.1227], ["C", 0.5, 0.3333, 0.1227], ["C", 0.6667, 0.6667, 0.1227], ["C", 0.8333, 0.0, 0.1227], ["C", 0.6667, 0.1667, 0.1227], ["C", 0.8333, 0.5, 0.1227], ["C", 0.0, 0.8333, 0.1227], ["C", 0.0, 0.3333, 0.1227], ["Si", 0.1667, 0.6667, 0.1635], ["Si", 0.3333, 0.0, 0.1635], ["Si", 0.1667, 0.1667, 0.1635], ["Si", 0.3333, 0.5, 0.1635], ["Si", 0.5, 0.8333, 0.1635], ["Si", 0.5, 0.3333, 0.1635], ["Si", 0.6667, 0.6667, 0.1635], ["Si", 0.8333, 0.0, 0.1635], ["Si", 0.6667, 0.1667, 0.1635], ["Si", 0.8333, 0.5, 0.1635], ["Si", 0.0, 0.8333, 0.1635], ["Si", 0.0, 0.3333, 0.1635], ["C", 1.0, 0.5, 0.177], ["C", 0.1667, 0.8333, 0.177], ["C", 0.0, 0.0, 0.177], ["C", 0.1667, 0.3333, 0.177], ["C", 0.3333, 0.6667, 0.177], ["C", 0.3333, 0.1667, 0.177], ["C", 0.5, 0.5, 0.177], ["C", 0.6667, 0.8333, 0.177], ["C", 0.5, 1.0, 0.177], ["C", 0.6667, 0.3333, 0.177], ["C", 0.8333, 0.6667, 0.177], ["C", 0.8333, 0.1667, 0.177], ["Si", 1.0, 0.5, 0.218], ["Si", 0.1667, 0.8333, 0.218], ["Si", 0.0, 0.0, 0.218], ["Si", 0.1667, 0.3333, 0.218], ["Si", 0.3333, 0.6667, 0.218], ["Si", 0.3333, 0.1667, 0.218], ["Si", 0.5, 0.5, 0.218], ["Si", 0.6667, 0.8333, 0.218], ["Si", 0.5, 1.0, 0.218], ["Si", 0.6667, 0.3333, 0.218], ["Si", 0.8333, 0.6667, 0.218], ["Si", 0.8333, 0.1667, 0.218], ["C", 0.1667, 0.6667, 0.2317], ["C", 0.3333, 0.0, 0.2317], ["C", 0.1667, 0.1667, 0.2317], ["C", 0.3333, 0.5, 0.2317], ["C", 0.5, 0.8333, 0.2317], ["C", 0.5, 0.3333, 0.2317], ["C", 0.6667, 0.6667, 0.2317], ["C", 0.8333, 0.0, 0.2317], ["C", 0.6667, 0.1667, 0.2317], ["C", 0.8333, 0.5, 0.2317], ["C", 0.0, 0.8333, 0.2317], ["C", 0.0, 0.3333, 0.2317], ["H", 0.1667, 0.6667, 0.2548], ["H", 0.3333, 0.0, 0.2548], ["H", 0.1667, 0.1667, 0.2548], ["H", 0.3333, 0.5, 0.2548], ["H", 0.5, 0.8333, 0.2548], ["H", 0.5, 0.3333, 0.2548], ["H", 0.6667, 0.6667, 0.2548], ["H", 0.8333, 0.0, 0.2548], ["H", 0.6667, 0.1667, 0.2548], ["H", 0.8333, 0.5, 0.2548], ["H", 0.0, 0.8333, 0.2548], ["H", 0.0, 0.3333, 0.2548], ["Sn", 0.2745, 0.4655, 0.8742], ["O", 0.5603, 0.0618, 0.8007], ["O", 0.9192, 0.4229, 0.9119], ["O", 0.4951, 0.5083, 0.6297], ["Ca", 0.3389, 0.0397, 0.7907], ["Sn", 0.7718, 0.9823, 0.727], ["O", 0.3606, 0.4848, 0.8316], ["O", 0.6836, 0.3303, 0.965], ["Sn", 0.0581, 0.3216, 0.7635], ["O", 0.3221, 0.1618, 0.6288], ["O", 0.6791, 0.8292, 0.9642], ["O", 0.4729, 0.8325, 0.6745], ["O", 0.8063, 0.0143, 0.6842], ["O", 0.2499, 0.3711, 0.7433], ["Ca", 0.3379, 0.0021, 0.9369], ["O", 0.6599, 0.5065, 0.8482], ["O", 0.3732, 0.2973, 0.7931], ["O", 0.9664, 0.5104, 0.687], ["O", 0.9999, 0.993, 0.63], ["Ca", 0.545, 0.2971, 0.8762], ["O", 0.9947, 0.4869, 0.9642], ["O", 0.1625, 0.8252, 0.9633], ["O", 0.9234, 0.781, 0.7895], ["O", 0.9058, 0.6856, 0.9159], ["O", 0.0698, 0.145, 0.7801], ["O", 0.6193, 0.1264, 0.6907], ["O", 0.8748, 0.8603, 0.7258], ["Ca", 0.3702, 0.6524, 0.7221], ["O", 0.1778, 0.8531, 0.6276], ["Ca", 0.154, 0.6569, 0.9317], ["Sn", 0.5722, 0.637, 0.8417], ["O", 0.3237, 0.1577, 0.8988], ["O", 0.356, 0.6242, 0.7734], ["O", 0.321, 0.6594, 0.964], ["Sn", 0.2003, 0.024, 0.8687], ["O", 0.3321, 0.0102, 0.677], ["O", 0.1638, 0.3326, 0.6281], ["Ca", 0.9034, 0.6986, 0.8659], ["O", 0.4814, 0.5892, 0.8836], ["O", 0.2067, 0.4396, 0.9153], ["O", 0.6753, 0.4194, 0.6837], ["O", 0.6109, 0.4153, 0.9148], ["O", 0.8156, 0.6459, 0.9668], ["Sn", 0.8384, 0.5049, 0.6543], ["Ca", 0.024, 0.7142, 0.7153], ["Ca", 0.2049, 0.7203, 0.662], ["O", 0.9964, 0.9497, 0.8809], ["O", 0.1402, 0.2668, 0.8594], ["Ca", 0.9022, 0.961, 0.8083], ["O", 0.2526, 0.7693, 0.7141], ["O", 0.5657, 0.5691, 0.7413], ["O", 0.4699, 0.7968, 0.8364], ["O", 0.3579, 0.067, 0.7409], ["O", 0.5562, 0.9118, 0.7336], ["O", 0.747, 0.9015, 0.7695], ["Ca", 0.5252, 0.8546, 0.7823], ["O", 0.9954, 0.9841, 0.963], ["Sn", 0.1973, 0.2602, 0.8171], ["Sn", 0.4231, 0.9716, 0.7109], ["Sn", 0.0038, 0.3156, 0.9366], ["O", 0.6551, 0.8363, 0.6303], ["Sn", 0.8557, 0.8151, 0.9403], ["O", 0.7648, 0.8101, 0.8485], ["O", 0.8253, 0.6568, 0.6297], ["Sn", 0.1645, 0.0052, 0.6562], ["O", 0.18, 0.0653, 0.8274], ["O", 0.4177, 0.0287, 0.856], ["O", 0.6133, 0.6722, 0.6835], ["O", 0.9061, 0.1647, 0.9046], ["O", 0.3343, 0.1642, 0.9649], ["Sn", 0.3521, 0.819, 0.8705], ["Ca", 0.7987, 0.3569, 0.7196], ["O", 0.845, 0.5855, 0.7491], ["Sn", 0.7098, 0.4065, 0.8144], ["Ca", 0.4939, 0.4532, 0.6982], ["Ca", 0.9409, 0.3329, 0.8626], ["O", 0.0953, 0.3721, 0.8063], ["O", 0.6075, 0.6324, 0.7972], ["Ca", 0.1732, 0.115, 0.7321], ["O", 0.7133, 0.277, 0.8488], ["O", 0.8989, 0.1986, 0.7347], ["Ca", 0.5129, 0.2105, 0.6573], ["O", 0.0274, 0.8126, 0.6752], ["O", 0.201, 0.7832, 0.7899], ["Sn", 0.6523, 0.0087, 0.6576], ["O", 0.4945, 0.5103, 0.9641], ["O", 0.0034, 0.52, 0.6291], ["O", 0.8368, 0.0964, 0.8397], ["O", 0.7363, 0.8458, 0.9117], ["Sn", 0.6215, 0.0604, 0.8405], ["O", 0.692, 0.3462, 0.6274], ["O", 0.1639, 0.148, 0.6853], ["Sn", 0.7918, 0.4815, 0.9355], ["Ca", 0.3563, 0.3283, 0.9349], ["Sn", 0.4671, 0.6514, 0.6547], ["Ca", 0.2328, 0.6136, 0.8138], ["Sn", 0.7622, 0.7176, 0.7595], ["O", 0.8429, 0.1722, 0.9637], ["Ca", 0.8282, 0.8242, 0.6653], ["O", 0.5144, 0.0238, 0.6285], ["O", 0.5091, 0.0022, 0.964], ["O", 0.1975, 0.5954, 0.864], ["Sn", 0.4256, 0.485, 0.7741], ["Sn", 0.8271, 0.9842, 0.8775], ["O", 0.1598, 0.8212, 0.8737], ["Ca", 0.486, 0.674, 0.9326], ["O", 0.6333, 0.9911, 0.8805], ["O", 0.9337, 0.5454, 0.8222], ["O", 0.1512, 0.3131, 0.9643], ["O", 0.3798, 0.818, 0.9123], ["Ca", 0.0883, 0.3024, 0.6706], ["O", 0.0083, 0.4779, 0.758], ["O", 0.3281, 0.6673, 0.6274], ["Ca", 0.6721, 0.0157, 0.9322], ["O", 0.3105, 0.5117, 0.6821], ["O", 0.8198, 0.158, 0.6314], ["Sn", 0.9952, 0.6385, 0.7826]]}, "definitions": "The barrier for holes is the channel's valence edge less the insulator's, and that for electrons is the insulator's conduction edge less the channel's. By our own rule, the glass's valence edge passes over one filled level for every 20 anions, which in oxides usually puts it 0.2 to 0.7 eV under the highest, and with nitrogen can put it further. Its conduction edge passes over up to as many empty levels that are spread over fewer than ten atoms.", "notes_on_the_results": {"why_null": "Most of this design's stacks have no gap, so charge can cross their interfaces and pin the line-up. The mean barriers are left null, as are those of each stack with no gap."}, "run_times": ["r²SCAN and HSE06 on the channel's crystal (8 atoms): 8 s on 16 vCPUs (Intel Xeon).", "melt, quench and vibrations of the glass with PET-MAD, 6 runs (110 atoms): 1,600 to 2,189 s each on 4 vCPUs (AMD EPYC).", "r²SCAN relaxation of the glass in the DFT code, 6 runs (110 atoms): 118 to 710 s each on 16 vCPUs (AMD EPYC, Intel Xeon).", "levels of the glass in the DFT code, once with HSE06 and twice with dielectric-dependent PBE0, 6 runs (110 atoms): 323 to 599 s each on 16 vCPUs (AMD EPYC).", "melt and quench of the insulator on the channel with PET-MAD, 10 runs (285 atoms): 646 to 2,252 s each on 16 vCPUs (AMD EPYC, Intel Xeon).", "r²SCAN relaxation of the stack in the DFT code, 10 runs (381 atoms): 249 to 651 s each on 16 vCPUs (AMD EPYC, Intel Xeon)."]}